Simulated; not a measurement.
{"formula": "CeIn2WO8", "space_group": "Cmmm", "property": "Bader charges", "method": {"name": "r²SCAN, with Bader's analysis of the density", "program": "our DFT code", "known_error": "In our tests on over 100 crystals, our DFT code's and VASP's mean charges of an element differed by 0.01 e in the median, and by about 0.3 e at most, in perchlorates, where our DFT code's match a calculation with all the electrons."}, "notes": ["A Bader charge is not an oxidation state: in a salt it's usually smaller, and in an alloy it also counts how the atoms share the space.", "Our own script averages the atoms' charges, and gives any maximum of the density on a bond between two like atoms of a non-metal or metalloid to those atoms.", "The values leave out spin–orbit coupling.", "The remaining notes are on the crystal's structure and ground state.", "The gap in r²SCAN is typically 20 to 30% too narrow, by our tests."], "values": {"mean_charges_e": {"Ce": 2.41, "In": 2.03, "W": 3.17, "O": -1.2}, "mean_basin_volumes_Å3": {"Ce": 15.9, "In": 11.8, "W": 8.7, "O": 13.7}}, "structure": {"cell": {"a": 6.81, "b": 6.918, "c": 6.678}, "sites": [["Ce", "2a", 0, 0, 0], ["In", "4l", 0, 0.5, 0.2591], ["W", "2d", 0, 0, 0.5], ["O", "4g", 0.3098, 0, 0], ["O", "4h", 0.2846, 0, 0.5], ["O", "8n", 0, 0.1866, 0.2884]], "relaxed_in": "r²SCAN", "starting_structure": "a calculated one from the Alexandria database"}, "ground_state": {"method": "r²SCAN", "program": "our DFT code", "energy_above_hull_meV_per_atom": 41, "magnetic_order": "none"}, "run_times": {"this_property": ["Our DFT code, r²SCAN single point with Bader charges (12 atoms, 256 k-points): 32 s on 4 vCPUs (Intel Xeon)."]}}